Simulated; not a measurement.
{"formula": "TaMoAu", "space_group": "P2_1/m", "property": "optical response and colour of a metal", "method": {"name": "r²SCAN", "program": "dft", "known_error": "In our tests on 21 metals, its reflectance near 633 nm missed the measured one by 4 percentage points in the median, but by 19 to 28 in copper, TiN and AuAl₂, and in an earlier test by 38 in VN."}, "notes": ["The spectrum is that of independent particles, without local fields or spin–orbit coupling. The free electrons' damping isn't calculated, but taken as 0.1 eV. The transitions between bands are smeared by 0.1 eV, and their lifetimes, which would smooth peaks and dips, are left out.", "A reflectance is a flat surface's at normal incidence, and the colour is that of its mirror reflection in daylight. They and ε are means over polarisations. The film is free-standing and has that mean ε, and the sunlight is AM1.5G. The sphere is far smaller than the wavelength, and a value for a range is a mean over photon energy.", "r²SCAN puts the filled d bands of Au too high, so any transitions from them begin too low, in a true metal by some tenths of an eV.", "The lowest plasmon is taken as the first energy at which ε₁ rises through zero with an ε₂ under 2, or under 5 if that zero is sharp. The strongest peak of energy loss can lie far higher. Over 8 eV ε₁ often grazes zero, so the plasmon can be many eV wide, and another zero could have counted. Its energy hasn't been tested against measurement."], "values": {"unscreened_plasma_energy_of_free_electrons_eV": 3.09, "least_unscreened_plasma_energy_over_polarisations_eV": 2.63, "polarisation_of_plasmon_and_onset": "in the direction in which the crystal conducts best", "lowest_plasmon_eV": 14.02, "interband_onset_eV": null, "reflectance_percent": {"450 nm": 56, "550 nm": 53, "633 nm": 53, "650 nm": 54}, "permittivity_at_633_nm": {"ε1": 12, "ε2": 25}, "interband_ε2": {"0.5 eV": 67, "0.75 eV": 35, "1 eV": 28, "1.25 eV": 27, "1.5 eV": 29, "2 eV": 24, "3 eV": 30, "5 eV": 13}, "colour_CIELAB": {"L*": 78, "a*": 1, "b*": -3, "C*": 3}, "sunlight_absorbed_by_an_opaque_piece_percent": 44, "daylight_through_a_10_nm_film_percent": 17, "width_of_hyperbolic_range_eV": 0.0, "absorption_of_a_small_sphere_in_water_um2_per_um3": {"400 to 700 nm": 7.8, "700 to 1350 nm": 3.7}, "mean_interband_ε2_from_800_to_2500_nm": 34}, "structure": {"cell": {"a": 3.308, "b": 3.311, "c": 9.253, "beta": 90.96}, "sites": [["Ta", "2e", 0.2378, 0.25, 0.2486], ["Mo", "2e", 0.2403, 0.25, 0.9175], ["Au", "2e", 0.2541, 0.25, 0.5867]], "relaxed_in": "r²SCAN", "starting_structure": "a calculated one from the Alexandria database"}, "ground_state": {"method": "r²SCAN", "program": "dft", "energy_above_hull_meV_per_atom": 66, "magnetic_order": "none"}, "notes_on_the_results": {"notes": ["The free electrons' plasma energy is 3.09 eV (3.4 at 29° from a, 3.2 along b and 2.6 at 28° from c). The plasmon is given for light polarised in the direction in which the crystal conducts best. That polarisation's ε₁ first rises through zero at 0.83 eV, but with an ε₂ of 35 that is too damped to count as a plasmon. The lowest zero that is sharp, or has little loss, is the plasmon at 14.02 eV.", "Up to 8 eV, the mean ε₂ of the transitions between bands has a local peak of 30 at 3.0 eV. For light polarised in the direction in which the crystal conducts best, the ε₂ of the transitions between bands is already over 1 at 0.3 eV, the lowest energy that is looked at, so no onset is given. A clear window, in which it stays under 1 just above the plasmon, is looked for only where the plasmon lies under 5 eV.", "At 633 nm, depending on the polarisation, the reflectance runs from 51 to 55%, a contrast of 3 points by the unrounded values.", "The absorption of a small sphere of it in water has no strong, clear peak between 0.5 and 5 eV, but rises to 39 μm² per μm³ by 5 eV. The sphere's plasmon needs ε₁ near −3.5 and a small ε₂.", "From 3.11 eV to 3.42 eV, ε₁ is negative for one polarisation and positive for another, and that is the widest of several such stretches. But to count as hyperbolic it has to be larger in size than ε₂ in both, and no such range is 0.05 eV wide. Within that stretch it comes nearest at 3.14 eV, where ε is −1.6 + 33i nearly perpendicular to the ab plane and 1.1 + 27i at 9° from a."]}, "run_times": {"this_property": ["r²SCAN single point with independent-particle optics (6 atoms, 600 k-points, 300-point k-mesh for the optics, 99 bands, k·p interpolation between the k-points): 96 s on 4 vCPUs (Intel Xeon)."]}}